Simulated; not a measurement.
{"formula": "CsZnBe3F9", "space_group": "P-6c2", "property": "refractive index and optical absorption", "method": {"name": "r²SCAN by independent particles, moved to HSE06's gap, without excitons, local fields, phonons or spin–orbit coupling", "program": "dft", "known_error": "In our tests on 54 crystals with direct gaps over 1.2 eV, it missed the refractive index measured below the gap by 3% on average, while Abbe numbers were about a quarter too high, and absorption near the edge was often only half the measured."}, "notes": ["The onsets rest on HSE06's gap, which is too narrow in such halides, and leave out excitons, which lower a real edge and so take back part of that error. In our tests on five, that gap lay from 1.5 eV under the measured edge of absorption to 0.3 above it.", "The remaining notes are on the crystal's structure and ground state.", "The gap of a halide in r²SCAN is typically 25 to 35% too narrow, by our tests."], "values": {"refractive_index_at_long_wavelengths": 1.38, "electronic_permittivity": 1.91, "refractive_index_at_589_nm": 1.39, "refractive_index_at_589_nm_by_polarisation": {"across c": 1.39, "along c": 1.38}, "birefringence_at_long_wavelengths": 0.002, "birefringence_at_589_nm": 0.003, "abbe_number": 120, "onset_of_direct_absorption_at_1_per_μm_eV": 9.84, "onset_above_band_gap_eV": 0.92, "onset_of_direct_absorption_at_10_per_μm_eV": 10.43, "direct_absorption_at_589_nm_per_μm": 0, "efficiency_of_an_ideal_solar_cell_0.5_μm_thick_by_direct_absorption_percent": 0.0}, "structure": {"cell": {"a": 6.805, "c": 9.757}, "sites": [["Cs", "2a", 0, 0, 0], ["Zn", "2c", "1/3", "2/3", 0], ["Be", "6k", 0.467, 0.0566, 0.25], ["F", "6k", 0.4267, 0.2683, 0.25], ["F", "12l", 0.0808, 0.4372, 0.1206]], "relaxed_in": "r²SCAN", "starting_structure": "a guess, made by putting other elements into another crystal's structure, and relaxing or resizing it with learned potentials"}, "ground_state": {"method": "r²SCAN", "program": "dft", "energy_above_hull_meV_per_atom": 0, "magnetic_order": "none"}, "notes_on_the_results": {"notes": ["Every transition is moved up by 1.73 eV, which makes the least direct gap 8.92 eV, as in HSE06. That is also its band gap.", "The transition across r²SCAN's least direct gap, at Γ, is forbidden or nearly so: its Kane energy 2|p|²/m is under 0.01 eV. The first transition at that point whose mean Kane energy is 1 eV or more lies 1.02 eV higher.", "Direct absorption that is under 1 per μm, but can still matter in a thick piece, begins at the least direct gap of 8.92 eV.", "Some polarisation reaches 1 per μm at 9.62 eV, and at 9.92 eV all of them do, a spread of 0.30 eV. By axis, it is first reached at 9.92 eV across c and 9.62 eV along c.", "Up to 16 eV, the mean ε₂, smoothed by 0.1 eV, has peaks of 0.81 at 11.5 eV and 1.9 at 15.0 eV."]}, "run_times": {"this_property": ["HSE06 single point with band energies (28 atoms, 18 k-points, bands at 2 k-points): 19 s on 16 vCPUs (AMD EPYC).", "r²SCAN single point with independent-particle optics (28 atoms, 48 k-points, 186 bands, k·p interpolation between the k-points): 2.5 min on 4 vCPUs (AMD EPYC).", "r²SCAN single point with independent-particle optics (28 atoms, 48 k-points, 1 k-point for the optics, 63 empty bands): 44 s on 4 vCPUs (AMD EPYC).", "Together these used 18 vCPU-minutes."]}}